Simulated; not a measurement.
{"material": "ZrGe on BAs(001)", "family": "metallic compounds on III–V and II–VI semiconductors", "design": {"semiconductor": "BAs", "face": "(001)", "contact": "ZrGe"}, "name": "ZrGe on BAs(001)", "semiconductor": "BAs", "semiconductor_face": "(001)", "contact": "ZrGe", "contact_structure": "FeB type", "contact_space_group": "Pnma", "spin": "none, so any magnetic order is left out", "terminating_element": null, "segregated_element": null, "method": "Periodic cells of alternating semiconductor and contact, each with two interfaces and its own orientation of the contact, which takes the strain. The learned potential PET-MAD chose each cell's endings and arrangement. Our DFT code then relaxed all but the semiconductor's middle in r²SCAN (PAW, 480 eV). A barrier joins r²SCAN's Fermi level to the bulk's HSE06 band edges through the electrostatic potential in that middle, with spin–orbit coupling in the valence edge. It and the interface energy are means of the cell's two interfaces. The interface energy is against the bulk semiconductor and the strained contact, whose strain energy is the learned potential's, at the chemical potentials given, which are in the middle of any range that is left free, and against the pure element for any added atoms. That with no reservoir has each cell at the potentials that favour it least, of those that the two crystals allow. A relaxation has settled once its forces are under 0.12 eV/Å and the next step promises under 0.03 eV, or once they are under 0.35 eV/Å and two steps have gained under 0.03 eV.", "check_against_measurements": {"summary": "This method failed its comparison with measurements on such contacts. Against 47 published barriers of cleanly laid contacts on III–V crystals, nearly all pure metals and two on an antimony-covered face, it was 0.30 eV off (root mean square), and 0.19 eV too low on average. The difference between two contacts on one crystal was 0.22 eV off, which is worse than the 0.17 eV of predicting none, though the difference between two semiconductors under one metal did beat that. These compounds, the ordered alloys and interface energies are unchecked. So these values are this method's, and aren't known to be a real contact's.", "properties": {}}, "notes": ["arsenic's chemical potential is against its layers as r²SCAN relaxed them, which lie much further apart than in grey arsenic", "every interface is clean and at 0 K; the search lets the outer 3 to 4 Å of each crystal mix, which for a reactive metal can take up most or all of the contact, as that may be only 11 Å thick", "the search is short and can miss the lowest arrangement, and the barriers have no image lowering or band bending", "the k-mesh is shifted to leave out the zone's centre, so states at a band's very edge aren't sampled; a negative barrier means that the Fermi level lies in the band, and its size is rough", "VASP supplied the band edges' small steps from the k-mesh to the true extrema, and the spin–orbit shift"], "caution": "Some of these results are doubtful; see the notes after them.", "electron_barrier_eV": 1.03, "hole_barrier_eV": 0.73, "hse06_band_gap_eV": 1.76, "interface_energy_J_per_m2": 0.66, "interface_energy_with_no_reservoir_J_per_m2": 1.35, "values_are": "means over the cells", "cells_without_a_result": 0, "barrier_standard_error_eV": 0.1, "barrier_standard_error_is": "from the 0.14 eV by which such a contact's cells usually scatter", "chemical_potentials_against_the_elements_eV": {"B": -0.1, "As": -0.1, "Zr": -0.88, "Ge": -0.88}, "cells": [{"contact_face": "(011)", "contact_strains_percent": [1.4, -4.7], "area_angstrom2": 45.8, "formula": "As36B32Ge16Zr20", "electron_barrier_eV": 1.11, "hole_barrier_eV": 0.65, "interface_energy_J_per_m2": 0.52, "rough_electron_barriers_at_the_semiconductors_upper_and_lower_faces_from_the_field_in_its_middle_eV": [1.21, 1.02], "k_mesh": [4, 4, 1], "largest_force_eV_per_angstrom": 0.11, "relaxation_settled": true, "thickest_mixed_layer_angstrom": 0.0, "contact_atoms": 36, "contact_atoms_over_3.6_angstrom_from_the_semiconductors": 24, "structure_from_the_learned_potential": {"lattice_angstrom": [[6.769, 0.0, 0.0], [0.0, 6.769, 0.0], [-1.631, 0.824, 35.942]], "species": ["Zr", "Zr", "Ge", "Ge", "Ge", "Ge", "Zr", "Zr", "Zr", "Zr", "As", "As", "As", "As", "B", "B", "B", "B", "As", "As", "As", "As", "B", "B", "B", "B", "As", "As", "As", "As", "B", "B", "B", "B", "As", "As", "As", "As", "B", "B", "B", "B", "As", "As", "As", "As", "B", "B", "B", "B", "As", "As", "As", "As", "B", "B", "B", "B", "As", "As", "As", "As", "B", "B", "B", "B", "As", "As", "As", "As", "B", "B", "B", "B", "As", "As", "As", "As", "Zr", "Zr", "Zr", "Zr", "Ge", "Ge", "Ge", "Ge", "Zr", "Zr", "Zr", "Zr", "Ge", "Ge", "Ge", "Ge", "Zr", "Zr", "Zr", "Zr", "Ge", "Ge", "Ge", "Ge", "Zr", "Zr"], "cartesian_positions_angstrom": [[3.014, 3.863, -13.692], [6.402, 2.911, -13.691], [5.119, 5.327, -12.717], [1.735, 1.448, -12.716], [4.321, 1.947, -12.133], [0.937, 4.828, -12.133], [3.054, 6.376, -11.238], [6.438, 0.398, -11.238], [5.27, 3.74, -10.421], [1.884, 3.036, -10.417], [0.064, 5.318, -9.025], [3.447, 1.449, -9.029], [3.346, 5.057, -8.964], [6.729, 1.713, -8.966], [1.717, 1.734, -7.803], [5.101, 5.036, -7.801], [1.681, 5.072, -7.746], [5.064, 1.699, -7.748], [1.704, 0.023, -6.582], [5.088, 6.75, -6.582], [5.065, 3.384, -6.567], [1.681, 3.386, -6.568], [3.375, 3.401, -5.378], [3.391, 6.78, -5.39], [-0.009, 3.369, -5.378], [0.006, 6.761, -5.391], [3.382, 5.09, -4.186], [3.388, 1.7, -4.19], [0.004, 5.071, -4.19], [-0.002, 1.682, -4.186], [5.077, 1.692, -2.992], [5.077, 5.077, -2.992], [1.692, 1.692, -2.992], [1.692, 5.077, -2.992], [5.077, 3.384, -1.795], [5.077, 6.769, -1.795], [1.692, 3.384, -1.795], [1.692, 6.769, -1.795], [0.0, 6.769, -0.598], [0.0, 3.384, -0.598], [3.384, 6.769, -0.598], [3.384, 3.384, -0.598], [0.0, 1.692, 0.598], [0.0, 5.077, 0.598], [3.384, 1.692, 0.598], [3.384, 5.077, 0.598], [1.692, 5.077, 1.795], [1.692, 1.692, 1.795], [5.077, 5.077, 1.795], [5.077, 1.692, 1.795], [1.692, 6.769, 2.992], [1.692, 3.384, 2.992], [5.077, 6.769, 2.992], [5.077, 3.384, 2.992], [3.382, 3.376, 4.186], [3.382, 6.765, 4.181], [0.002, 3.384, 4.196], [0.002, 6.773, 4.187], [3.386, 5.074, 5.37], [3.372, 1.682, 5.384], [0.015, 5.088, 5.385], [-0.005, 1.688, 5.399], [5.076, 5.08, 6.55], [5.053, 1.681, 6.585], [1.715, 5.076, 6.587], [1.692, 1.684, 6.602], [5.067, 3.407, 7.738], [5.058, 6.741, 7.767], [1.695, 3.39, 7.78], [1.711, 6.76, 7.801], [6.732, 3.36, 8.932], [6.74, 6.713, 8.937], [3.414, 3.465, 8.955], [3.41, 0.022, 9.058], [0.109, 1.646, 10.071], [6.749, 5.014, 10.181], [3.541, 1.82, 10.185], [3.229, 5.086, 10.311], [5.274, 0.205, 11.697], [1.836, 1.24, 12.056], [4.284, 3.743, 12.461], [1.08, 4.705, 12.563], [6.389, 2.27, 13.341], [3.144, 6.188, 13.506], [5.649, 5.553, 14.056], [2.286, 2.857, 14.17], [0.94, 0.356, 15.013], [4.405, 1.309, 15.034], [3.384, 4.71, 15.811], [6.737, 3.71, 15.778], [2.102, 2.194, 16.711], [5.488, 6.222, 16.726], [4.649, 2.832, 17.345], [1.256, 5.589, 17.322], [6.769, 1.319, 18.27], [3.378, 0.336, 18.274], [5.753, 4.703, 19.022], [2.367, 3.722, 19.013], [4.489, 2.205, 19.956], [1.103, 6.218, 19.956], [0.272, 2.83, 20.569], [3.654, 5.591, 20.57], [2.389, 1.308, 21.513], [5.772, 0.345, 21.517]]}, "structure_relaxed_in_r2scan": {"lattice_angstrom": [[6.769, 0.0, 0.0], [0.0, 6.769, 0.0], [-1.712, 0.842, 35.964]], "species": ["Zr", "Zr", "Ge", "Ge", "Ge", "Ge", "Zr", "Zr", "Zr", "Zr", "As", "As", "As", "As", "B", "B", "B", "B", "As", "As", "As", "As", "B", "B", "B", "B", "As", "As", "As", "As", "B", "B", "B", "B", "As", "As", "As", "As", "B", "B", "B", "B", "As", "As", "As", "As", "B", "B", "B", "B", "As", "As", "As", "As", "B", "B", "B", "B", "As", "As", "As", "As", "B", "B", "B", "B", "As", "As", "As", "As", "B", "B", "B", "B", "As", "As", "As", "As", "Zr", "Zr", "Zr", "Zr", "Ge", "Ge", "Ge", "Ge", "Zr", "Zr", "Zr", "Zr", "Ge", "Ge", "Ge", "Ge", "Zr", "Zr", "Zr", "Zr", "Ge", "Ge", "Ge", "Ge", "Zr", "Zr"], "cartesian_positions_angstrom": [[3.079, 3.875, -13.689], [6.461, 2.891, -13.698], [5.167, 5.339, -12.759], [1.78, 1.427, -12.761], [4.382, 1.916, -12.163], [0.993, 4.848, -12.165], [3.096, 6.354, -11.271], [6.481, 0.411, -11.265], [5.293, 3.726, -10.452], [1.913, 3.036, -10.46], [0.054, 5.298, -9.044], [3.439, 1.468, -9.044], [3.344, 5.035, -8.987], [6.733, 1.731, -8.985], [1.717, 1.746, -7.812], [5.1, 5.021, -7.813], [1.67, 5.089, -7.764], [5.056, 1.678, -7.765], [1.693, 0.026, -6.597], [5.078, 6.74, -6.598], [5.058, 3.369, -6.575], [1.674, 3.398, -6.574], [3.372, 3.399, -5.379], [3.384, 6.778, -5.396], [-0.012, 3.369, -5.379], [-0.0, 6.759, -5.396], [3.38, 5.084, -4.188], [3.384, 1.699, -4.192], [-0.001, 5.068, -4.192], [-0.005, 1.684, -4.188], [5.077, 1.692, -2.992], [5.077, 5.077, -2.992], [1.692, 1.692, -2.992], [1.692, 5.077, -2.992], [5.077, 3.384, -1.795], [5.077, 6.769, -1.795], [1.692, 3.384, -1.795], [1.692, 6.769, -1.795], [0.0, 6.769, -0.598], [0.0, 3.384, -0.598], [3.384, 6.769, -0.598], [3.384, 3.384, -0.598], [0.0, 1.692, 0.598], [0.0, 5.077, 0.598], [3.384, 1.692, 0.598], [3.384, 5.077, 0.598], [1.692, 5.077, 1.795], [1.692, 1.692, 1.795], [5.077, 5.077, 1.795], [5.077, 1.692, 1.795], [1.692, 6.769, 2.992], [1.692, 3.384, 2.992], [5.077, 6.769, 2.992], [5.077, 3.384, 2.992], [3.382, 3.378, 4.182], [3.382, 6.765, 4.184], [0.003, 3.378, 4.196], [0.005, 6.766, 4.188], [3.389, 5.068, 5.37], [3.381, 1.685, 5.383], [0.015, 5.078, 5.385], [-0.001, 1.679, 5.399], [5.08, 5.073, 6.549], [5.062, 1.678, 6.584], [1.717, 5.066, 6.588], [1.698, 1.677, 6.598], [5.08, 3.398, 7.742], [5.064, 6.733, 7.77], [1.707, 3.377, 7.792], [1.72, 6.749, 7.805], [6.744, 3.38, 8.95], [6.752, 6.746, 8.947], [3.433, 3.417, 8.962], [3.406, -0.032, 9.066], [0.061, 1.684, 10.101], [6.78, 5.063, 10.181], [3.519, 1.764, 10.183], [3.304, 5.02, 10.306], [5.291, 0.206, 11.741], [1.823, 1.27, 12.086], [4.263, 3.778, 12.539], [1.048, 4.762, 12.586], [6.395, 2.303, 13.389], [3.15, 6.227, 13.5], [5.633, 5.577, 14.114], [2.246, 2.882, 14.204], [0.945, 0.341, 15.034], [4.408, 1.375, 15.063], [3.356, 4.744, 15.839], [6.73, 3.709, 15.824], [2.106, 2.204, 16.716], [5.486, 6.247, 16.73], [4.636, 2.863, 17.386], [1.242, 5.607, 17.357], [6.779, 1.364, 18.277], [3.382, 0.327, 18.282], [5.744, 4.745, 19.045], [2.35, 3.716, 19.027], [4.477, 2.222, 19.946], [1.095, 6.23, 19.951], [0.261, 2.855, 20.591], [3.637, 5.596, 20.588], [2.384, 1.33, 21.494], [5.766, 0.351, 21.494]]}}, {"contact_face": "(100)", "contact_strains_percent": [7.0, 1.2], "area_angstrom2": 68.7, "formula": "As59B53Ge18Zr24", "electron_barrier_eV": 0.94, "hole_barrier_eV": 0.82, "interface_energy_J_per_m2": 0.8, "k_mesh": [4, 4, 1], "largest_force_eV_per_angstrom": 0.116, "relaxation_settled": true, "thickest_mixed_layer_angstrom": 0.0, "contact_atoms": 42, "contact_atoms_over_3.6_angstrom_from_the_semiconductors": 26, "structure_from_the_learned_potential": {"lattice_angstrom": [[6.769, 0.0, 0.0], [0.0, 10.154, 0.0], [0.303, -0.386, 35.501]], "species": ["Ge", "Ge", "Ge", "Ge", "Ge", "Ge", "Zr", "Zr", "Zr", "Zr", "Zr", "Zr", "As", "As", "As", "As", "As", "B", "B", "B", "B", "B", "As", "As", "As", "As", "As", "As", "B", "B", "B", "B", "B", "B", "As", "As", "As", "As", "As", "As", "B", "B", "B", "B", "B", "B", "As", "As", "As", "As", "As", "As", "B", "B", "B", "B", "B", "B", "As", "As", "As", "As", "As", "As", "B", "B", "B", "B", "B", "B", "As", "As", "As", "As", "As", "As", "B", "B", "B", "B", "B", "B", "As", "As", "As", "As", "As", "As", "B", "B", "B", "B", "B", "B", "As", "As", "As", "As", "As", "As", "B", "B", "B", "B", "B", "B", "As", "As", "As", "As", "As", "As", "B", "B", "B", "B", "B", "B", "As", "As", "As", "As", "As", "As", "Zr", "Zr", "Zr", "Zr", "Zr", "Zr", "Ge", "Ge", "Ge", "Ge", "Ge", "Ge", "Zr", "Zr", "Zr", "Zr", "Zr", "Zr", "Ge", "Ge", "Ge", "Ge", "Ge", "Ge", "Zr", "Zr", "Zr", "Zr", "Zr", "Zr"], "cartesian_positions_angstrom": [[2.605, 8.964, -15.135], [0.237, 2.23, -15.09], [4.808, 5.586, -14.994], [0.163, 9.412, -14.423], [4.495, 2.8, -14.388], [2.252, 6.093, -14.339], [2.359, 1.252, -13.662], [4.713, 8.023, -13.617], [0.054, 4.545, -13.408], [5.878, 1.023, -12.705], [1.52, 7.89, -12.44], [3.591, 5.231, -12.074], [3.67, 9.857, -11.892], [6.021, 6.611, -11.692], [1.69, 3.177, -11.509], [5.266, 3.201, -11.284], [0.686, 0.04, -10.461], [2.447, 6.775, -10.286], [3.391, 3.356, -10.253], [0.127, 3.419, -10.087], [0.622, 6.783, -10.075], [2.829, 10.116, -10.056], [3.32, 5.106, -9.09], [3.192, 8.379, -9.032], [3.352, 1.682, -9.006], [0.109, 5.111, -8.962], [0.03, 8.372, -8.906], [0.082, 1.802, -8.839], [5.079, 5.136, -7.891], [4.991, 8.436, -7.876], [5.063, 1.66, -7.821], [1.716, 5.055, -7.723], [1.748, 1.729, -7.686], [1.662, 8.462, -7.666], [5.072, 3.409, -6.65], [5.052, 10.131, -6.625], [5.056, 6.771, -6.62], [1.701, 0.01, -6.533], [1.697, 6.755, -6.532], [1.726, 3.401, -6.521], [3.393, -0.003, -5.372], [3.413, 3.393, -5.368], [3.391, 6.769, -5.37], [-0.018, -0.004, -5.394], [-0.007, 3.399, -5.398], [-0.018, 6.76, -5.389], [3.401, 1.694, -4.185], [3.4, 5.081, -4.178], [3.393, 8.462, -4.18], [-0.016, 1.696, -4.2], [-0.014, 5.078, -4.186], [-0.007, 8.459, -4.193], [5.077, 8.461, -2.992], [5.077, 1.692, -2.992], [5.077, 5.077, -2.992], [1.692, 8.461, -2.992], [1.692, 1.692, -2.992], [1.692, 5.077, -2.992], [5.077, 0.0, -1.795], [5.077, 3.384, -1.795], [5.077, 6.769, -1.795], [1.692, 0.0, -1.795], [1.692, 3.384, -1.795], [1.692, 6.769, -1.795], [0.0, 6.769, -0.598], [0.0, 0.0, -0.598], [0.0, 3.384, -0.598], [3.384, 6.769, -0.598], [3.384, 0.0, -0.598], [3.384, 3.384, -0.598], [0.0, 8.461, 0.598], [0.0, 1.692, 0.598], [0.0, 5.077, 0.598], [3.384, 8.461, 0.598], [3.384, 1.692, 0.598], [3.384, 5.077, 0.598], [1.692, 5.077, 1.795], [1.692, 8.461, 1.795], [1.692, 1.692, 1.795], [5.077, 5.077, 1.795], [5.077, 8.461, 1.795], [5.077, 1.692, 1.795], [1.692, 6.769, 2.992], [1.692, 0.0, 2.992], [1.692, 3.384, 2.992], [5.077, 6.769, 2.992], [5.077, 0.0, 2.992], [5.077, 3.384, 2.992], [3.384, 3.386, 4.191], [3.384, 6.754, 4.185], [3.39, -0.003, 4.185], [-0.002, 3.397, 4.185], [-0.0, 6.765, 4.191], [-0.006, -0.002, 4.185], [3.382, 5.07, 5.404], [3.393, 8.445, 5.362], [3.388, 1.695, 5.382], [0.0, 5.082, 5.405], [-0.003, 8.456, 5.385], [-0.007, 1.705, 5.357], [1.715, 8.465, 6.546], [1.667, 1.686, 6.542], [5.095, 1.709, 6.575], [5.06, 8.434, 6.582], [5.074, 5.075, 6.61], [1.692, 5.075, 6.619], [5.07, 10.151, 7.711], [1.688, 10.155, 7.712], [1.696, 3.327, 7.774], [1.692, 6.824, 7.778], [5.098, 3.394, 7.812], [5.06, 6.75, 7.829], [3.391, 0.108, 8.89], [6.749, 10.05, 8.889], [3.39, 3.361, 8.97], [0.009, 6.775, 8.981], [0.025, 3.348, 9.029], [3.356, 6.804, 9.04], [0.027, 1.493, 10.084], [3.309, 8.682, 10.1], [3.046, 4.994, 10.175], [0.405, 5.138, 10.189], [6.659, 8.403, 10.32], [3.454, 1.729, 10.335], [1.616, -0.002, 11.669], [5.908, 3.332, 11.703], [4.072, 6.866, 11.778], [5.027, 10.117, 12.224], [2.854, 3.434, 12.609], [0.474, 6.794, 12.603], [0.674, 1.892, 13.491], [2.879, 8.59, 13.544], [5.156, 5.171, 13.586], [0.258, 9.173, 14.062], [4.797, 2.228, 14.078], [2.561, 5.759, 14.085], [2.642, 0.768, 15.053], [4.97, 7.545, 15.063], [0.463, 4.144, 15.05], [6.073, 0.761, 16.014], [1.556, 7.546, 16.007], [3.819, 4.136, 16.017], [3.735, 9.151, 16.952], [5.987, 5.756, 16.952], [1.442, 2.39, 16.984], [3.991, 1.803, 17.6], [6.283, 8.546, 17.608], [1.772, 5.191, 17.585], [1.647, 0.03, 18.496], [3.926, 6.767, 18.53], [6.103, 3.441, 18.536], [5.07, 0.021, 19.48], [0.549, 6.735, 19.506], [2.741, 3.409, 19.521]]}, "structure_relaxed_in_r2scan": {"lattice_angstrom": [[6.769, 0.0, 0.0], [0.0, 10.154, 0.0], [0.297, -0.322, 35.469]], "species": ["Ge", "Ge", "Ge", "Ge", "Ge", "Ge", "Zr", "Zr", "Zr", "Zr", "Zr", "Zr", "As", "As", "As", "As", "As", "B", "B", "B", "B", "B", "As", "As", "As", "As", "As", "As", "B", "B", "B", "B", "B", "B", "As", "As", "As", "As", "As", "As", "B", "B", "B", "B", "B", "B", "As", "As", "As", "As", "As", "As", "B", "B", "B", "B", "B", "B", "As", "As", "As", "As", "As", "As", "B", "B", "B", "B", "B", "B", "As", "As", "As", "As", "As", "As", "B", "B", "B", "B", "B", "B", "As", "As", "As", "As", "As", "As", "B", "B", "B", "B", "B", "B", "As", "As", "As", "As", "As", "As", "B", "B", "B", "B", "B", "B", "As", "As", "As", "As", "As", "As", "B", "B", "B", "B", "B", "B", "As", "As", "As", "As", "As", "As", "Zr", "Zr", "Zr", "Zr", "Zr", "Zr", "Ge", "Ge", "Ge", "Ge", "Ge", "Ge", "Zr", "Zr", "Zr", "Zr", "Zr", "Zr", "Ge", "Ge", "Ge", "Ge", "Ge", "Ge", "Zr", "Zr", "Zr", "Zr", "Zr", "Zr"], "cartesian_positions_angstrom": [[2.598, 8.95, -15.171], [0.235, 2.241, -15.102], [4.805, 5.55, -15.037], [0.18, 9.447, -14.469], [4.498, 2.841, -14.44], [2.294, 6.135, -14.358], [2.386, 1.264, -13.7], [4.732, 8.025, -13.672], [0.107, 4.608, -13.432], [5.889, 1.013, -12.728], [1.559, 7.932, -12.462], [3.607, 5.296, -12.079], [3.668, 9.86, -11.933], [6.054, 6.616, -11.736], [1.685, 3.199, -11.51], [5.248, 3.181, -11.318], [0.69, 0.043, -10.458], [2.452, 6.767, -10.284], [3.39, 3.356, -10.257], [0.114, 3.414, -10.107], [0.643, 6.774, -10.091], [2.834, 10.114, -10.084], [3.3, 5.111, -9.081], [3.203, 8.38, -9.042], [3.35, 1.676, -9.012], [0.095, 5.103, -8.972], [0.047, 8.373, -8.923], [0.08, 1.806, -8.856], [5.069, 5.134, -7.892], [5.002, 8.442, -7.886], [5.063, 1.661, -7.819], [1.707, 5.045, -7.727], [1.744, 1.72, -7.694], [1.673, 8.458, -7.678], [5.062, 3.408, -6.654], [5.053, 10.126, -6.627], [5.061, 6.776, -6.627], [1.702, 0.001, -6.539], [1.695, 6.751, -6.543], [1.72, 3.395, -6.528], [3.394, -0.002, -5.374], [3.411, 3.392, -5.373], [3.392, 6.769, -5.378], [-0.018, -0.002, -5.396], [-0.016, 3.391, -5.404], [-0.018, 6.758, -5.391], [3.4, 1.694, -4.186], [3.399, 5.08, -4.183], [3.393, 8.46, -4.184], [-0.018, 1.695, -4.2], [-0.015, 5.071, -4.192], [-0.007, 8.457, -4.197], [5.077, 8.461, -2.992], [5.077, 1.692, -2.992], [5.077, 5.077, -2.992], [1.692, 8.461, -2.992], [1.692, 1.692, -2.992], [1.692, 5.077, -2.992], [5.077, 0.0, -1.795], [5.077, 3.384, -1.795], [5.077, 6.769, -1.795], [1.692, 0.0, -1.795], [1.692, 3.384, -1.795], [1.692, 6.769, -1.795], [0.0, 6.769, -0.598], [0.0, 0.0, -0.598], [0.0, 3.384, -0.598], [3.384, 6.769, -0.598], [3.384, 0.0, -0.598], [3.384, 3.384, -0.598], [0.0, 8.461, 0.598], [0.0, 1.692, 0.598], [0.0, 5.077, 0.598], [3.384, 8.461, 0.598], [3.384, 1.692, 0.598], [3.384, 5.077, 0.598], [1.692, 5.077, 1.795], [1.692, 8.461, 1.795], [1.692, 1.692, 1.795], [5.077, 5.077, 1.795], [5.077, 8.461, 1.795], [5.077, 1.692, 1.795], [1.692, 6.769, 2.992], [1.692, 0.0, 2.992], [1.692, 3.384, 2.992], [5.077, 6.769, 2.992], [5.077, 0.0, 2.992], [5.077, 3.384, 2.992], [3.381, 3.384, 4.194], [3.381, 6.757, 4.186], [3.385, -0.0, 4.19], [0.003, 3.391, 4.185], [0.003, 6.764, 4.193], [0.002, -0.006, 4.188], [3.384, 5.072, 5.403], [3.384, 8.449, 5.368], [3.384, 1.695, 5.393], [0.002, 5.076, 5.402], [0.002, 8.454, 5.392], [0.004, 1.699, 5.364], [1.714, 8.455, 6.576], [1.669, 1.695, 6.578], [5.102, 1.699, 6.564], [5.059, 8.449, 6.572], [5.076, 5.071, 6.599], [1.692, 5.074, 6.619], [5.067, 10.156, 7.734], [1.678, 10.152, 7.756], [1.704, 3.362, 7.82], [1.698, 6.787, 7.814], [5.101, 3.374, 7.79], [5.069, 6.766, 7.794], [3.396, 0.096, 8.929], [6.722, 10.073, 8.941], [3.418, 3.326, 8.986], [-0.008, 6.808, 8.984], [0.01, 3.39, 9.038], [3.392, 6.763, 9.032], [0.028, 1.557, 10.122], [3.328, 8.618, 10.095], [3.362, 4.949, 10.214], [0.17, 5.197, 10.226], [6.618, 8.418, 10.342], [3.476, 1.731, 10.375], [1.633, 0.014, 11.632], [5.801, 3.401, 11.674], [4.136, 6.874, 11.767], [5.019, 10.237, 12.432], [2.724, 3.526, 12.634], [0.51, 6.885, 12.646], [0.568, 1.884, 13.49], [2.851, 8.6, 13.536], [5.17, 5.202, 13.628], [0.289, 9.31, 14.074], [4.729, 2.364, 14.097], [2.618, 5.879, 14.112], [2.664, 0.817, 15.0], [5.001, 7.658, 15.005], [0.497, 4.209, 15.011], [6.057, 0.88, 16.036], [1.559, 7.645, 16.008], [3.826, 4.214, 16.037], [3.739, 9.233, 16.935], [6.006, 5.849, 16.901], [1.472, 2.459, 16.933], [3.955, 1.847, 17.591], [6.247, 8.62, 17.564], [1.734, 5.248, 17.549], [1.605, 0.086, 18.439], [3.916, 6.822, 18.458], [6.103, 3.487, 18.44], [5.067, 0.072, 19.48], [0.522, 6.809, 19.466], [2.704, 3.482, 19.49]]}}], "notes_on_the_results": {"notes": ["in cells 1 and 2 the two interfaces together are rich in the semiconductor's anions, as the search could choose among a face's endings and add atoms; a real contact with fewer to draw on could have another barrier", "the search could add or remove atoms at the chemical potentials given, as if from a reservoir, and the interface energy includes what that gained; had the two crystals been their only source, with pure elements left over, the same cells would give 1.35 J/m², or less if those elements reacted in turn"]}, "run_times": ["structure search with the learned potential PET-MAD, 5 runs (104 to 165 atoms): 567 to 883 s each on 16 vCPUs (AMD EPYC).", "r²SCAN relaxation in our DFT code, 2 runs (104 to 154 atoms): 82 to 589 s each on 16 vCPUs (AMD EPYC, Intel Xeon).", "r²SCAN single point in our DFT code (104 atoms): 185 s on 16 vCPUs (AMD EPYC).", "r²SCAN single point in our DFT code (154 atoms): 470 s on 16 vCPUs (Intel Xeon)."]}